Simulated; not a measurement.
{"formula": "Nb2Ru4Zn3", "space_group": "P-3m1", "property": "Mössbauer parameters", "of": {"nucleus": "99Ru"}, "method": {"name": "r²SCAN", "program": "dft", "known_error": "In our tests its isomer shifts missed 11 measured ones by 0.06 mm/s on average, of a range of 1.9."}, "notes": ["The parameters are for atoms at rest. Velocities are for the γ ray of 89.4 keV. The coupling is eQVzz, for the excited level's tabulated quadrupole moment Q of +231 mb (Stone, IAEA, INDC(NDS)-0833, 2021). A site's number counts its element's sites in the structure's order.", "The isomer shift is against Ru metal, from the density at the nucleus by a straight line that is fitted to the measured shifts of 11 sites. Four of those are complex ions, which we calculated in salts of our own choice. We haven't compared this nucleus's calculated couplings with measured ones."], "values": {"sites": {"Ru1": {"isomer_shift_mm_per_s": -0.2, "quadrupole_coupling_mm_per_s": -0.01, "Vzz_1e21_V_per_m2": -0.193, "asymmetry": 0, "Vzz_axis": "along c (along its bonds to Ru and Zn)"}, "Ru2": {"isomer_shift_mm_per_s": -0.28, "quadrupole_coupling_mm_per_s": 0.17, "Vzz_1e21_V_per_m2": 2.2, "asymmetry": 0, "Vzz_axis": "along c (along its bonds to Nb and Zn)"}}, "mean_isomer_shift_mm_per_s": -0.24}, "structure": {"cell": {"a": 4.33, "c": 8.024}, "sites": [["Nb", "2d", "1/3", "2/3", 0.2168], ["Ru", "2c", 0, 0, 0.3422], ["Ru", "2d", "1/3", "2/3", 0.8915], ["Zn", "1a", 0, 0, 0], ["Zn", "2d", "1/3", "2/3", 0.559]], "relaxed_in": "r²SCAN", "starting_structure": "a calculated one from the Alexandria database"}, "ground_state": {"method": "r²SCAN", "program": "dft", "energy_above_hull_meV_per_atom": 27, "magnetic_order": "none"}, "notes_on_the_results": {"notes": ["By Löwdin's projections, Ru1's d orbitals hold 7.56 electrons, and dxy + dx²−y² − (dxz + dyz)/2 − dz² is +0.13, with z along the axis of Vzz; Ru2's d orbitals hold 7.50 electrons, and dxy + dx²−y² − (dxz + dyz)/2 − dz² is +0.07, with z along the axis of Vzz. These counts move charge from anions to cations, so they compare only between sites with like neighbours, and to about 0.03 electron. A positive imbalance makes Vzz more positive, but uneven p orbitals, which aren't counted, often outweigh it."]}, "run_times": {"this_property": ["r²SCAN single point with electric field gradients, 2 runs (9 atoms): 12 s (1,800 k-points) and 20 s (3,630 k-points) on 16 vCPUs (AMD EPYC).", "r²SCAN single point (9 atoms, 882 k-points): 29 s on 4 vCPUs (AMD EPYC).", "Together these used 10 vCPU-minutes."]}}